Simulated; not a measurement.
{"formula": "KVO2Cl", "space_group": "P2_1/m", "property": "refractive index and optical absorption", "method": {"name": "r²SCAN+U by independent particles, moved to HSE06's gap, without excitons, local fields, phonons or spin–orbit coupling", "program": "dft", "known_error": "We have no test on magnets, and in our tests on 54 other crystals with direct gaps over 1.2 eV, it missed the refractive index measured below the gap by 3% on average."}, "notes": ["In a magnet one shift for all transitions is crude, and those within an ion's own shell, which colour many such crystals, are missing.", "The onsets share the error of HSE06's gap. In our tests on seven magnetic oxides of Ti or V, HSE06's gap was 0.9 to 2.2 eV wider than the measured one.", "Coordinates of k are in the reciprocal axes of the conventional cell.", "The remaining notes are on the crystal's structure and ground state.", "r²SCAN+U can choose the wrong magnetic order, or give one to a crystal that really has none.", "A U can give moments to a compound with one d electron that really has none, as it does the metal SrVO₃, and VO₂, whose ions really pair."], "caution": "Some of these results are doubtful; see the notes after them.", "structure": {"cell": {"a": 7.282, "b": 3.764, "c": 7.868, "beta": 102.24}, "sites": [["K", "2e", 0.245, 0.25, 0.3819], ["V", "2e", 0.4189, 0.25, 0.856], ["O", "2e", 0.5227, 0.25, 0.6909], ["O", "2e", 0.5909, 0.25, 0.0742], ["Cl", "2e", 0.094, 0.25, 0.733]], "relaxed_in": "r²SCAN+U (U = 1 eV on V)", "starting_structure": "a calculated one from the Alexandria database"}, "values": {"refractive_index_at_long_wavelengths": 1.71, "electronic_permittivity": 2.91, "refractive_index_at_589_nm": 1.74, "refractive_index_at_589_nm_by_polarisation": {"along b": 1.7, "perpendicular to the bc plane": 1.71, "along c": 1.82}, "birefringence_at_long_wavelengths": 0.115, "birefringence_at_589_nm": 0.123, "abbe_number": 28, "onset_of_direct_absorption_at_1_per_μm_eV": 3.65, "onset_above_band_gap_eV": 0.13, "onset_of_direct_absorption_at_10_per_μm_eV": 4.03, "direct_absorption_at_589_nm_per_μm": 0, "efficiency_of_an_ideal_solar_cell_0.5_μm_thick_by_direct_absorption_percent": 0.6}, "ground_state": {"method": "r²SCAN+U", "program": "dft", "energy_above_hull_meV_per_atom": 100, "magnetic_order": "ferromagnetic", "kind_of_order_is_decided_in_this_method": false}, "notes_on_the_results": {"notes": ["Every transition is moved up by 1.59 eV, which makes the least direct gap 3.65 eV, as in HSE06. The band gap in HSE06 is 3.52 eV, and without phonons nothing is absorbed between the two.", "The transition across r²SCAN+U's least direct gap, at a point near k = (0.48, 0.42, −0.47), is weak: its Kane energy 2|p|²/m is 0.03 eV, as a mean over polarisations. That is summed over the 2 transitions within about 0.03 eV of the lowest. No transition at that point up to 3.0 eV higher has a mean Kane energy of 1 eV.", "Some polarisation reaches 1 per μm at 3.65 eV, but from 5.42 to 5.67 eV none does, and only at 5.89 eV do they all. The first polarisation lies at 3° from c and the last at 23° from a, 82° apart. In between, the strongest absorption falls back to 0.00 per μm, at 5.58 eV.", "Up to 11 eV, the mean ε₂, smoothed by 0.1 eV, has peaks of 0.89 at 4.1 eV, 3.8 at 8.6 eV and 2.9 at 9.9 eV.", "A weaker band lies below the main absorption, and the onset at 1 per μm may be either's.", "The remaining notes are on the crystal's structure and ground state.", "The magnetic order is undecided, since the lowest states are too close to rank with confidence.", "The gap depends on the order: in r²SCAN+U and on the same k-points, another state, with opposed spins and no net moment, has a gap that is 0.06 eV wider."]}, "run_times": {"this_property": ["HSE06 single point with band energies (10 atoms, 48 k-points, bands at 7 k-points, spin-polarised): 30 s on 16 vCPUs (AMD EPYC).", "r²SCAN+U single point with independent-particle optics (10 atoms, 240 k-points, 93 bands, k·p interpolation between the k-points, spin-polarised): 25 s on 16 vCPUs (AMD EPYC).", "r²SCAN+U single point with independent-particle optics (10 atoms, 240 k-points, 1 k-point for the optics, 27 empty bands, spin-polarised): 16 s on 16 vCPUs (AMD EPYC).", "Together these used 19 vCPU-minutes."]}}